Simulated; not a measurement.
{"formula": "Nd2Zr2O7", "space_group": "Fd-3m", "property": "effective masses", "method": {"name": "r²SCAN without spin–orbit coupling or phonons, as the bare bands' conductivity masses, averaged over each edge's carriers at 300 K", "program": "Our DFT code and BoltzTraP2 26.3.1", "known_error": "We have no test with 4f electrons in the core, and in our tests against HSE06 with spin–orbit coupling, r²SCAN's mean masses were 8% off for the electrons of 12 semiconductors and 13% off for the holes of nine, which were mostly too light."}, "notes": ["The distance to the next band is the least at one k-point, among the states within 0.1 eV of the edge.", "Real 4f levels, which are left out, can lie within the gap, and then take the place of a band edge.", "The remaining notes are on the crystal's structure and ground state.", "Nd is calculated as trivalent, with its 4f electrons held in the core, so their moment and levels are left out. Its PAW file is pslibrary's, regenerated with an added f projector that was set by agreement with VASP.", "The gap in r²SCAN is usually too narrow, but the 4f levels that are left out, above all Pr's and Tb's, can really lie inside a wide gap, and make the real one narrower still."], "caution": "The crystal's structure or ground state is in some doubt; see the notes after the results.", "structure": {"origin_choice": 2, "cell": {"a": 10.709}, "sites": [["Nd", "16c", 0, 0, 0], ["Zr", "16d", 0.5, 0.5, 0.5], ["O", "8a", 0.125, 0.125, 0.125], ["O", "48f", 0.4157, 0.125, 0.125]], "relaxed_in": "r²SCAN", "starting_structure": "a measured one from the Crystallography Open Database"}, "values": {"electron_mass_mₑ": 0.86, "electron_density_of_states_mass_mₑ": 0.82, "effective_density_of_conduction_states_at_300_K_per_cm3": 1.8e+19, "conduction_bottom_at": "Γ", "distance_to_the_next_conduction_band_eV": 0.98, "hole_mass_mₑ": 1.7, "hole_density_of_states_mass_mₑ": 6.4, "effective_density_of_valence_states_at_300_K_per_cm3": 4.1e+20, "valence_top_at": "X", "distance_to_the_next_valence_band_eV": 0.0}, "ground_state": {"method": "r²SCAN", "program": "our DFT code", "energy_above_hull_meV_per_atom": 0, "magnetic_order_without_4f_moments": "none"}, "notes_on_the_results": {"notes": ["Two bands meet at the valence top.", "The remaining notes are on the crystal's structure and ground state.", "Learned potentials relaxed some other structures of this formula and put them higher, and DFT didn't calculate them, so one may still be lower."]}, "run_times": {"this_property": ["Our DFT code, r²SCAN single point with band energies, 2 runs (22 atoms, 3×3×3 k-mesh): 3 s (bands at 16 k-points) and 3 s (bands at 320 k-points) on one H100 GPU.", "Our DFT code, r²SCAN single point with band energies, 3 runs (22 atoms, 3×3×3 k-mesh): from 7 s (bands at 1 k-point) to 86 s (bands at 240 k-points) on 4 vCPUs (Intel Xeon), summing to 2.0 min.", "Our DFT code, r²SCAN single point with band energies, 2 runs (22 atoms, 3×3×3 k-mesh): 4 s (bands at 18 k-points) and 13 s (bands at 320 k-points) on 16 vCPUs (AMD EPYC).", "BoltzTraP2, band interpolation and Boltzmann transport (22 atoms, 7 bands, 330 irreducible k-points): 8 s on 4 vCPUs (AMD EPYC).", "Together these used 13 vCPU-minutes and 6 s of an H100."]}}